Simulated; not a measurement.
{"material": "amorphous P₀.₈Sc₀.₂O₂.₃ on GaN", "family": "amorphous insulators on GaN and silicon carbide", "design": {"channel": "GaN", "host": "P", "guest": "Sc", "share": 0.2, "nitrogen": 0}, "what": "band alignment of amorphous P₀.₈Sc₀.₂O₂.₃ on GaN(0001)", "method": "The line-up is the mean of 10 stacks in r²SCAN, and the insulator's edges are the median of 5 vibrating cells in dielectric-dependent PBE0. All were quenched with the learned potential PET-MAD. The channel's edges are HSE06's, with spin–orbit coupling. The code is our DFT code, but for the channel's lattice and spin–orbit shift and the permittivity, which are VASP's. The interfaces are abrupt, with no interlayer. A stack has a gap if r²SCAN gives it over 0.3 eV at its one k-point. The others are averaged in, and the barriers are unsound if they are the majority. The optical permittivity is from r²SCAN in VASP.", "check_against_measurements": {"summary": "Barriers for holes were compared with 18 photoemission values from three groups, mostly of simple oxides on GaN. A change of insulator within one group's values was 0.63 eV off, against 1.03 eV for predicting no change, but among the metal oxides alone it was hardly better than predicting no change. Barriers for electrons failed the same check (1.6 eV off, no better than no change), and oxynitrides, the interface's own dipole and the other properties are unchecked.", "properties": {"barrier for holes": {"bar": "missed, with an error in a change of 0.63 eV, where 0.5 was allowed and predicting no change gives 1.03", "least_change_taken_as_resolved": "0.65 eV"}}, "failed": {"barrier for electrons": "an error in a change of 1.63 eV, against a bar of 0.50 and 1.60 for predicting no change"}}, "known_limit": "Against 12 measured cases on GaN and SiC, ten of this method's conduction edges were within about 0.8 eV, as often high as low. MgO's was about 3 eV too low, and that of an oxide of Al and Ti 1.5 eV too high. So a change in the barrier for electrons between insulators was no better than predicting none.", "caveats": ["By our own rule, a cell is partly crystallised if its cations' strongest Bragg peak is over half a perfect crystal's. Glassy ones have 0.15 to 0.4 of it, and some lie between.", "The hybrid's gaps of these glasses can miss those of real films by about 2 eV either way. Silica's is 9.9 eV against a measured 8.9 (Afanas'ev and Stesmans, 2000), and MgO's barriers on GaN are 2.3 eV for holes and 0.1 for electrons, against a measured 1.2 and 2.8 (Supardan and colleagues, 2019)."], "percent_of_stacks_with_a_gap": 70.0, "channel_gap_ev": 3.154, "values": {"electron_barrier_ev": 4.355, "hole_barrier_ev": 1.346, "insulator_gap_ev": 8.855, "density_g_cm3": 2.219, "optical_permittivity": 2.248}, "standard_errors_of_sampling": {"electron_barrier_ev": 0.209, "hole_barrier_ev": 0.227, "insulator_gap_ev": 0.18, "density_g_cm3": 0.06, "optical_permittivity": 0.043}, "partly_crystallised_but_counted_with_the_rest": {"stacks": "0 of 10", "cells_of_the_glass": "0 of 5"}, "definitions": "The barrier for holes is the channel's valence edge less the insulator's, and that for electrons is the insulator's conduction edge less the channel's. By our own rule, the glass's valence edge passes over one filled level for every 20 anions, which in oxides usually puts it 0.2 to 0.7 eV under the highest, and with nitrogen can put it further. Its conduction edge passes over up to as many empty levels that are spread over fewer than ten atoms.", "run_times": ["r²SCAN and HSE06 on the channel's crystal in our DFT code (4 atoms): 11 s on 16 vCPUs (Intel Xeon).", "melt, quench and vibrations of the glass with PET-MAD, 6 runs (112 atoms): 2,142 to 3,061 s each on 4 vCPUs (AMD EPYC).", "r²SCAN relaxation of the glass in our DFT code, 5 runs (112 atoms): 196 to 743 s each on 16 vCPUs (AMD EPYC, Intel Xeon).", "levels of the glass in our DFT code, once with HSE06 and twice with dielectric-dependent PBE0, 5 runs (112 atoms): 290 to 446 s each on 16 vCPUs (AMD EPYC, Intel Xeon).", "r²SCAN relaxation of the glass in our DFT code, with no result: 1,686 s on 16 vCPUs (Intel Xeon).", "melt and quench of the insulator on the channel with PET-MAD, 10 runs (289 atoms): 898 to 2,564 s each on 16 vCPUs (AMD EPYC, Intel Xeon).", "r²SCAN relaxation of the stack in our DFT code, 10 runs (379 atoms): 426 to 1,773 s each on 16 vCPUs (AMD EPYC, Intel Xeon)."]}